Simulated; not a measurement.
{"formula": "CaIn2Sb2", "space_group": "R-3m", "property": "plasma frequency and Fermi velocity", "method": {"name": "r²SCAN+rVV10", "program": "The DFT code and BoltzTraP2 26.3.1", "known_error": "In our tests on 28 metals, its plasma frequencies missed the measured ones by 13% in the median and were mostly too high, most of all in the magnets Fe and FeSn, at 1.7 and 2.6 times the measured."}, "notes": ["BoltzTraP2 interpolated the bands from 391 irreducible k-points. The sums over the Fermi surface are at 300 K, without spin–orbit coupling. The plasma frequency is Drude's, unscreened. All electrons are taken to have one mean free path λ, which isn't calculated. Correlations that make electrons heavier are left out."], "caution": "Some of these results are doubtful; see the notes after them.", "values": {"plasma_frequency_eV": 0.95, "rms_fermi_velocity_1e5_m_per_s": 5.43, "resistivity_times_mean_free_path_1e-16_ohm_m2": 305, "lowest_plasma_frequency_eV": 0.77, "highest_plasma_frequency_eV": 1.22, "resistivity_times_mean_free_path_along_best_axis_1e-16_ohm_m2": 205, "resistivity_times_mean_free_path_along_worst_axis_1e-16_ohm_m2": 401}, "structure": {"cell": {"a": 4.471, "c": 27.507}, "sites": [["Ca", "3a", 0, 0, 0], ["In", "6c", 0, 0, 0.4495], ["Sb", "6c", 0, 0, 0.263]], "relaxed_in": "r²SCAN+rVV10", "starting_structure": "a calculated one from the Alexandria database"}, "ground_state": {"method": "r²SCAN+rVV10", "program": "dft", "energy_above_hull_meV_per_atom": 0, "magnetic_order": "none"}, "notes_on_the_results": {"notes": ["The plasma frequency is 0.77 eV in the ab plane and 1.22 along c, with a root mean square of 0.95. On their own k-mesh, these sums have 0.037 states per eV and atom at the Fermi level.", "The resistivity times λ is 401 × 10⁻¹⁶ Ω m² in the ab plane and 205 along c, with a harmonic mean of 305.", "In this method it has few carriers, whose number rests on a slight overlap of the bands, so these figures are only rough."]}, "run_times": {"this_property": ["r²SCAN+rVV10 single point with band energies, 2 runs (5 atoms, 338 k-points): 13 s (bands at 60 k-points) and 18 s (bands at 144 k-points) on 4 vCPUs (AMD EPYC).", "r²SCAN+rVV10 single point with band energies, 3 runs (5 atoms, 338 k-points): from 11 s to 12 s (both of those: bands at 320 k-points) on 16 vCPUs (AMD EPYC), summing to 35 s.", "BoltzTraP2, band interpolation and Boltzmann transport, 3 runs (5 atoms, 2 bands): from 3 s (60 irreducible k-points) to 3 s (391 irreducible k-points) on 4 vCPUs (AMD EPYC), summing to 9 s.", "Together these used 12 vCPU-minutes."]}}